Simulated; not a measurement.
{"material": "amorphous Zn₅₇In₄₃ oxide", "nominal_atomic_percent": {"In": 19.41, "O": 54.85, "Zn": 25.73}, "how_its_cells_were_made": "The learned potential PET-MAD-S 1.6 cooled 6 melts of about 103 atoms (starting temperature 2900 to 3400 K) at 63 to 75 K/ps, with its pressure corrected to DFT's, to 45% of their starting temperature, and then to 300 K in a few ps. VASP, in r²SCAN+rVV10 without spin, then relaxed each glass's atoms and volume at 0 K. Springs kept the hot anions from pairing. So fast a quench leaves more disorder than a real glass has, and the composition may really crystallise or unmix.", "cell": "Number 6 of 6. One cell's values scatter about the glass's.", "atoms_in_the_cell": {"In": 20, "O": 56, "Zn": 26}, "structure": {"method": "A learned potential's quench, last relaxed in r²SCAN+rVV10 by our DFT code.", "cubic_cell_side_angstrom": 11.048, "positions_angstrom": {"In": [[3.59, 7.23, 4.63], [5.82, 10.36, 8.37], [2.4, 10.53, 8.98], [7.16, 1.41, 10.72], [0.71, 7.41, 9.29], [8.85, 9.43, 7.45], [9.63, 10.06, 10.17], [6.74, 8.22, 5.28], [6.03, 2.77, 2.34], [9.36, 6.09, 6.28], [7.55, 9.44, 1.73], [9.85, 8.95, 4.02], [0.51, 8.95, 1.4], [9.39, 2.37, 7.76], [8.7, 5.86, 3.14], [7.62, 0.6, 5.0], [2.81, 6.12, 0.62], [5.7, 6.11, 2.28], [5.63, 5.55, 10.01], [4.17, 2.59, 10.17]], "O": [[1.93, 0.45, 7.13], [8.91, 4.46, 7.42], [2.13, 8.84, 4.87], [8.6, 2.89, 9.86], [8.43, 0.04, 0.56], [7.9, 9.78, 3.81], [7.41, 7.27, 1.98], [3.01, 4.27, 10.61], [3.64, 6.37, 2.64], [1.65, 8.81, 8.04], [9.18, 1.45, 3.93], [3.51, 6.41, 6.65], [4.38, 3.49, 3.43], [2.57, 1.28, 10.09], [7.89, 7.52, 7.05], [2.83, 7.02, 9.66], [0.05, 10.25, 2.95], [9.3, 5.28, 1.21], [5.9, 1.33, 9.01], [8.6, 7.27, 4.67], [4.27, 10.07, 10.08], [10.68, 7.37, 2.93], [7.86, 2.41, 1.44], [4.86, 6.82, 0.44], [5.22, 3.94, 8.76], [5.02, 3.33, 6.1], [7.5, 9.58, 9.31], [0.66, 10.14, 10.58], [10.03, 4.84, 4.49], [10.36, 9.57, 5.96], [7.01, 4.55, 3.31], [2.26, 4.01, 7.57], [4.88, 9.03, 4.76], [0.21, 6.68, 6.93], [7.8, 6.01, 10.01], [5.64, 6.47, 4.58], [11.05, 5.39, 9.79], [9.4, 8.71, 0.83], [1.39, 4.89, 1.95], [2.49, 10.45, 1.65], [5.57, 9.87, 1.8], [9.74, 0.19, 8.26], [10.98, 1.75, 1.09], [3.34, 0.42, 4.4], [5.95, 1.21, 3.89], [5.46, 7.33, 8.85], [0.98, 7.23, 0.43], [7.72, 1.99, 6.58], [9.83, 8.26, 9.04], [4.1, 9.7, 7.52], [6.03, 4.41, 0.73], [0.19, 2.71, 8.88], [5.2, 1.6, 0.68], [7.07, 10.15, 6.47], [10.86, 2.09, 6.19], [2.07, 5.5, 4.64]], "Zn": [[0.06, 0.18, 6.65], [6.25, 2.69, 7.55], [4.1, 4.65, 7.27], [8.67, 7.01, 0.39], [7.98, 4.11, 0.49], [4.43, 8.25, 10.37], [4.99, 10.51, 3.52], [4.3, 2.04, 4.78], [0.57, 5.86, 3.55], [1.44, 0.69, 0.59], [0.92, 8.4, 6.3], [2.86, 4.52, 3.13], [10.44, 2.37, 10.52], [7.39, 7.61, 8.91], [3.63, 7.78, 7.96], [9.26, 4.98, 9.19], [1.9, 10.49, 3.53], [5.75, 4.56, 4.82], [9.95, 2.96, 4.71], [1.65, 5.49, 6.49], [9.4, 1.24, 2.06], [1.5, 4.14, 9.4], [3.34, 10.19, 5.87], [0.07, 5.43, 0.72], [4.23, 10.86, 0.82], [1.48, 2.3, 7.32]]}}, "density": {"method": "The volume that VASP's r²SCAN+rVV10 gave after the learned potential's quench.", "known_error": "It was 4% from the measured density (root mean square) in 45 oxide glasses and dense films.", "g_per_cm3": 6.02}, "thermal_conductivity": {"method": "Calculated by the harmonic theory of Allen and Feldman, in r²SCAN+rVV10 without spin, by our plane-wave PAW DFT code. That relaxed the cell's atoms again at its volume, to 0.003 eV/Å, and found its force constants by perturbation theory, at 500 eV and Γ. They were interpolated to 4×4×4 wavevectors, with the long-ranged forces of the Born charges. A mode's diffusivity sums its couplings to the others by the heat flux, and we gave that sum's delta function a Gaussian's standard deviation of 0.9 meV, which is four spacings of the lower half of the modes. The modes have Bose–Einstein statistics, and the structure is frozen at every temperature. Anharmonicity, the long free paths of sound waves, any electrons' heat and a film's interfaces are left out.", "known_error": "It usually reads low, and it failed its check on films. For about 55 bulk oxide glasses at room temperature, it gave a median 0.8 of the measured value, and 0.65 to 1.1 for eight in ten. About a quarter of those were measured as diffusivities, which we multiplied by our own heat capacities. For 19 oxide and nitride films the median was 0.8 too, but that range was 0.5 to 1.6, and it predicted the changes between one laboratory's films no better than assuming none. In–Zn and In–Ga–Zn oxides read 0.45 to 0.75, and no oxide of Hf or Zr could be checked. Other temperatures are nearly unchecked, and the cold values can be much lower still, as Si₃N₄'s was at 100 K.", "at_300_k_w_per_m_k": 0.741, "along_x_y_and_z_at_300_k_w_per_m_k": [0.731, 0.735, 0.758], "by_temperature_w_per_m_k": {"100 K": 0.439, "150 K": 0.563, "200 K": 0.647, "250 K": 0.703, "300 K": 0.741, "400 K": 0.787, "500 K": 0.811, "600 K": 0.825}}, "dielectric_response": {"method": "Perturbation theory in r²SCAN+rVV10 by our DFT code, on a shifted 2×2×2 mesh, with the ions' part from the harmonic modes at Γ. One soft mode can dominate that part in a cell.", "known_error": "These weren't themselves checked against measurements. In 356 oxide cells both constants were a median 2% above those of a method in VASP, whose static constant erred by about 25% against measured oxides. That one was 1.6 to 1.8 times too high for five of nine films with much La or Zr, and only 0.4 to 0.6 of the four highest measured constants, those of Nb₂O₅, SrTa₂O₆, LaLuO₃ and a bismuth borate.", "electronic_dielectric_constant": 4.39, "static_dielectric_constant": 12.8, "mean_born_charges_e": {"In": 3.17, "O": -2.08, "Zn": 2.05}}, "run_times": ["r²SCAN+rVV10 relaxation, perturbation theory with a field and Allen–Feldman sums in our DFT code (102 atoms): 932 s on 16 vCPUs (AMD EPYC)."]}